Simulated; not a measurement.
{"formula": "C23H34O3", "space_group": "P1", "property": "relaxed structure and formation energy", "method": {"name": "r²SCAN+rVV10", "program": "dft", "known_error": "On molecular and organic crystals with hydrogen in our tests, none with a Hubbard U, it put 14 formation energies 0.1 eV per atom below their measured enthalpies, and made volumes 5% too small, on average. Its competing phases and elements may have used any of our builds. Put on one zero, their energies agreed within 0.13 meV per atom in nine of ten, but about one magnetic run in fifty ended in another state."}, "notes": ["The hull is built from a list of measured and predicted phases of these elements, in the same method. Most of those were relaxed by a learned potential and then loosely by DFT, which in a few left the potential's cell as it was.", "The formation energy leaves out zero-point energy, which matters with so much hydrogen.", "The cohesive energy is relative to free atoms, and not to free molecules.", "An organic compound can lie far above the hull and still keep, since its bonds change only over high barriers.", "The groups are judged by their atoms' distances, and leave out bonds to metals.", "A label such as C1 counts that element's sites, in the structure's order.", "The formation energy is relative to graphite, H₂ molecules and O₂ molecules.", "Our list of phases has no other structure of this formula, so none was compared.", "In a crystal of molecules, the gap in r²SCAN+rVV10 was typically 35 to 45% narrower than by G₀W₀ in our tests."], "structure": {"cell": {"a": 6.121, "b": 7.938, "c": 10.717, "alpha": 73.05, "beta": 81.6, "gamma": 70.25}, "sites": [["C", "1a", 0, 0, 0], ["C", "1a", 0.0031, 0.3289, 0.6705], ["C", "1a", 0.1944, 0.349, 0.597], ["C", "1a", 0.2496, 0.085, 0.4879], ["C", "1a", 0.2835, 0.5135, 0.5616], ["C", "1a", 0.3253, 0.434, 0.9353], ["C", "1a", 0.3567, 0.2026, 0.5342], ["C", "1a", 0.4291, 0.9706, 0.4041], ["C", "1a", 0.4512, 0.3235, 0.4133], ["C", "1a", 0.4946, 0.4684, 0.4653], ["C", "1a", 0.4972, 0.5323, 0.8656], ["C", "1a", 0.5428, 0.0804, 0.6336], ["C", "1a", 0.5434, 0.0862, 0.2892], ["C", "1a", 0.5927, 0.8962, 0.1301], ["C", "1a", 0.6408, 0.2132, 0.3337], ["C", "1a", 0.7251, 0.967, 0.2059], ["C", "1a", 0.7254, 0.3429, 0.2163], ["C", "1a", 0.7393, 0.8099, 0.0235], ["C", "1a", 0.8436, 0.4689, 0.7313], ["C", "1a", 0.8515, 0.9436, 0.9275], ["C", "1a", 0.8576, 0.2485, 0.1142], ["C", "1a", 0.8604, 0.0823, 0.1078], ["C", "1a", 0.9018, 0.8019, 0.2923], ["H", "1a", 0.0456, 0.7318, 0.2336], ["H", "1a", 0.0782, 0.0987, 0.9316], ["H", "1a", 0.1437, 0.8748, 0.0388], ["H", "1a", 0.1012, 0.1782, 0.4297], ["H", "1a", 0.1459, 0.6379, 0.5169], ["H", "1a", 0.1833, -0.0072, 0.5704], ["H", "1a", 0.1938, 0.5227, 0.9886], ["H", "1a", 0.2376, 0.4048, 0.8662], ["H", "1a", 0.3236, 0.5412, 0.6482], ["H", "1a", 0.303, 0.398, 0.3496], ["H", "1a", 0.3435, 0.8964, 0.3662], ["H", "1a", 0.4128, 0.3042, 1.0037], ["H", "1a", 0.4145, 0.6651, 0.7981], ["H", "1a", 0.4042, 0.18, 0.2237], ["H", "1a", 0.463, -0.0011, 0.7164], ["H", "1a", 0.4454, 1.0128, 0.0856], ["H", "1a", 0.5042, 0.5909, 0.3883], ["H", "1a", 0.5624, 0.8644, 0.4671], ["H", "1a", 0.5176, 0.7958, 0.1991], ["H", "1a", 0.5911, 0.5567, 0.9341], ["H", "1a", 0.5747, 0.4593, 0.1733], ["H", "1a", 0.6133, 0.1641, 0.6711], ["H", "1a", 0.687, 0.9841, 0.5921], ["H", "1a", 0.658, 0.4115, 0.5148], ["H", "1a", 0.6287, 0.7735, 0.971], ["H", "1a", 0.7128, 0.0686, 0.8824], ["H", "1a", 0.7885, 0.1278, 0.3946], ["H", "1a", 0.8226, 0.6987, 0.3528], ["H", "1a", 0.8323, 0.4075, 0.2485], ["H", "1a", 0.875, 0.6815, 0.0656], ["H", "1a", 0.9223, 0.7968, 0.7982], ["H", "1a", 0.9561, 0.3228, 0.0389], ["H", "1a", 0.9611, 0.2014, 0.6877], ["H", "1a", 0.9761, 0.8504, 0.3565], ["O", "1a", -0.0026, 0.866, 0.8289], ["O", "1a", 0.664, 0.4116, 0.7942], ["O", "1a", 0.8619, 0.6187, 0.7287]], "relaxed_in": "r²SCAN+rVV10", "before_relaxation": {"source": "a measured one from the Crystallography Open Database", "space_group": "P1", "cell": {"a": 6.318, "b": 8.09, "c": 10.88, "alpha": 73.8, "beta": 79.69, "gamma": 70.72}, "sites": [["C", "1a", 0, 0, 0], ["C", "1a", 0, 0.3354, 0.6677], ["C", "1a", 0.1902, 0.3509, 0.5965], ["C", "1a", 0.2518, 0.0892, 0.4871], ["C", "1a", 0.2829, 0.5108, 0.5617], ["C", "1a", 0.3363, 0.4365, 0.9359], ["C", "1a", 0.352, 0.2055, 0.5337], ["C", "1a", 0.4298, 0.9752, 0.4045], ["C", "1a", 0.455, 0.3195, 0.4157], ["C", "1a", 0.494, 0.4619, 0.4683], ["C", "1a", 0.5006, 0.5352, 0.8649], ["C", "1a", 0.5244, 0.0872, 0.6328], ["C", "1a", 0.5506, 0.085, 0.2913], ["C", "1a", 0.6067, 0.894, 0.1342], ["C", "1a", 0.6431, 0.2102, 0.3359], ["C", "1a", 0.7294, 0.9666, 0.2075], ["C", "1a", 0.732, 0.3343, 0.2207], ["C", "1a", 0.75, 0.8097, 0.0267], ["C", "1a", 0.8437, 0.4726, 0.7305], ["C", "1a", 0.8595, 0.9414, 0.9314], ["C", "1a", 0.8619, 0.2414, 0.1175], ["C", "1a", 0.864, 0.0805, 0.1091], ["C", "1a", 0.8987, 0.8088, 0.291], ["H", "1a", 0.0058, 0.7406, 0.236], ["H", "1a", 0.0593, 0.0881, 0.9391], ["H", "1a", 0.119, 0.8987, 0.0322], ["H", "1a", 0.1309, 0.1652, 0.4364], ["H", "1a", 0.1747, 0.6178, 0.5208], ["H", "1a", 0.196, 0.0121, 0.5584], ["H", "1a", 0.2388, 0.4993, 0.9956], ["H", "1a", 0.2478, 0.4296, 0.875], ["H", "1a", 0.3209, 0.5295, 0.6358], ["H", "1a", 0.3364, 0.3828, 0.3608], ["H", "1a", 0.3578, 0.914, 0.3701], ["H", "1a", 0.4152, 0.3192, 0.9778], ["H", "1a", 0.426, 0.6453, 0.8085], ["H", "1a", 0.4371, 0.1624, 0.2362], ["H", "1a", 0.4456, 0.0492, 0.7126], ["H", "1a", 0.4846, 0.9915, 0.0971], ["H", "1a", 0.5051, 0.5641, 0.4001], ["H", "1a", 0.5391, 0.8908, 0.4578], ["H", "1a", 0.5492, 0.8052, 0.1937], ["H", "1a", 0.5722, 0.5619, 0.9236], ["H", "1a", 0.6062, 0.4299, 0.1841], ["H", "1a", 0.6145, 0.1551, 0.6418], ["H", "1a", 0.6175, 0.9844, 0.6021], ["H", "1a", 0.6264, 0.4146, 0.5108], ["H", "1a", 0.6572, 0.778, 0.9828], ["H", "1a", 0.7446, 0.0451, 0.8933], ["H", "1a", 0.7618, 0.1399, 0.3867], ["H", "1a", 0.8203, 0.7343, 0.3504], ["H", "1a", 0.8259, 0.3834, 0.2481], ["H", "1a", 0.8638, 0.7056, 0.0621], ["H", "1a", 0.9424, 0.7912, 0.8097], ["H", "1a", 0.9502, 0.3033, 0.0522], ["H", "1a", 0.9627, 0.2275, 0.6775], ["H", "1a", 0.9738, 0.8557, 0.3343], ["O", "1a", 0.004, 0.8651, 0.8307], ["O", "1a", 0.6662, 0.4179, 0.7922], ["O", "1a", 0.8651, 0.6158, 0.73]]}}, "values": {"formation_energy_eV_per_atom": -0.201, "energy_above_hull_meV_per_atom": 109, "cohesive_energy_eV_per_atom": 4.62, "band_gap_eV": 3.8, "gap_is_direct": false, "least_direct_gap_eV": 3.83, "density_g_per_cm3": 1.27, "volume_Å3_per_atom": 7.8, "magnetic_order": "none", "covalent_groups_of_non_metals_per_formula_unit": {"C23H34O3": 1}, "dimensions_of_bonding": 0, "is_polar": true, "nearest_neighbours_Å": {"H–O": 0.97, "C–H": 1.09, "C–O": 1.22, "C–C": 1.34}, "neighbours": {"C1, C4, C5, C8, C10, C14, C17 and C18": "2 H at 1.09 to 1.10 Å (105 to 107° apart) and 2 C at 1.49 to 1.55 Å (C–C–C 103 to 115°)", "C2 and C21": "1 H at 1.09 Å and 2 C at 1.34 to 1.49 Å (C–C–C 124 to 125°)", "C3 and C22": "3 C (1 at 1.34 and 2 at 1.51 to 1.53 Å)", "C6, C12 and C23": "3 H at 1.09 Å and 1 C at 1.50 to 1.54 Å", "C7 and C16": "4 C at 1.51 to 1.56 Å", "C9, C13 and C15": "1 H at 1.10 to 1.11 Å and 3 C at 1.52 to 1.56 Å", "C11": "2 H at 1.09 Å (108° apart), 1 O at 1.44 Å and 1 C at 1.50 Å (O–C–C 107°)", "C19": "2 O at 1.22 and 1.35 Å and 1 C at 1.46 Å", "C20": "1 H at 1.10 Å, 1 O at 1.42 Å and 2 C at 1.52 Å", "H1, H2, H3, H4, H5, H6, H7, H8, H9, H10, H11, H12, H13, H14, H15, H16, H17, H18, H19, H20, H21, H22, H23, H24, H25, H26, H27, H28, H29, H30, H32, H33 and H34": "1 C at 1.09 to 1.11 Å", "H31": "1 O at 0.97 Å, facing 1 O at 1.93 Å (O–H···O 164°)", "O1": "1 H at 0.97 Å and 1 C at 1.42 Å", "O2": "2 C at 1.35 and 1.44 Å (117° apart)", "O3": "1 C at 1.22 Å"}, "lowest_mixture_of_other_formulas": [{"formula": "CH4", "space_group": "I-43m", "share_of_atoms": 0.583, "formation_energy_eV_per_atom": -0.258, "structure_is_from": "the Materials Project"}, {"formula": "C", "share_of_atoms": 0.267}, {"formula": "H2O", "space_group": "R-3", "share_of_atoms": 0.15, "formation_energy_eV_per_atom": -1.067, "structure_is_from": "the Materials Project"}], "energy_above_that_mixture_meV_per_atom": 109}, "measured": ["Measured at 295 K: a = 6.318 Å, b = 8.090 Å, c = 10.880 Å, α = 73.80°, β = 79.69° and γ = 70.72° (Acta Crystallographica E, 2006; COD 2207915). The relaxed volume is 6.7% smaller. In the measured cell, the relaxed fractional coordinates put every atom but H within 0.13 Å of its measured place, and every H within 0.45 Å. A measured place of H is often rough, above all where it was found with X-rays, which hardly see H and put it too near the atom that it is bonded to."], "notes_on_the_results": {"notes": ["DFT reaches this structure both by itself and after a learned potential has taken the relaxation's first steps. No distortion of lower symmetry was looked for, except any that an order of spins or orbitals brings, so the crystal may be unstable against one.", "Its volume ends 7% smaller than in the measured structure from which it began. The calculation leaves out thermal and zero-point expansion.", "The strongest bonds, judged by their lengths, form separate C₂₃H₃₄O₃ groups, and the shortest contact between those is H–O at 1.93 Å. Between atoms other than H it is O–O at 2.88 Å.", "No moments survive from a start with parallel spins.", "The band gap is indirect, from Γ to the zone-boundary point k = (0, 0.5, 0). The least direct gap lies at the zone-boundary point k = (0.5, 0, 0). Here k is in the reciprocal axes of the conventional cell."]}, "run_times": {"relaxation_and_ground_state": ["The learned potential PET-MAD, first guess at the structure, which DFT may not use (60 atoms): 58 s on 4 vCPUs (AMD EPYC).", "r²SCAN+rVV10 single point, 2 runs (60 atoms, 24 k-points, spin-polarised): 22 to 25 s each on 16 vCPUs (AMD EPYC).", "r²SCAN+rVV10 relaxation, 3 runs (60 atoms): from 30 s (18 k-points, 12 steps) to 49 s (24 k-points, 14 steps) on 16 vCPUs (AMD EPYC), summing to 1.9 min.", "r²SCAN+rVV10 single point with band energies, 3 runs (60 atoms, 24 k-points): from 16 s (bands at 15 k-points) to 39 s (bands at 117 k-points) on 16 vCPUs (AMD EPYC), summing to 79 s.", "Together these used 68 vCPU-minutes."]}}